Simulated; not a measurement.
{"formula": "Sr5(O2)(PO4)3", "space_group": "P6_3/m", "property": "a calculation that gave no result", "of": {"calculation": "the Raman spectrum"}, "method": {"name": "the Raman spectrum, for the crystal as relaxed in r²SCAN", "program": "dft"}, "notes": ["The remaining notes are on the crystal's structure and ground state.", "r²SCAN can give a metal moments that are too large, or that the real one lacks, and can choose the wrong order."], "caution": "The crystal's structure or ground state is in some doubt; see the notes after the results.", "structure": {"cell": {"a": 9.777, "c": 7.273}, "sites": [["Sr", "4f", "1/3", "2/3", 0.0001], ["Sr", "6h", 0.0121, 0.2553, 0.25], ["P", "6h", 0.4026, 0.3694, 0.25], ["O", "4e", 0, 0, 0.0908], ["O", "6h", 0.1477, 0.6673, 0.25], ["O", "6h", 0.5344, 0.1196, 0.25], ["O", "12i", 0.0866, 0.3492, 0.5782]], "relaxed_in": "r²SCAN", "starting_structure": "a calculated one from the Alexandria database"}, "ground_state": {"method": "r²SCAN", "program": "dft", "energy_above_hull_meV_per_atom": 0, "magnetic_order": "antiferromagnetic"}, "notes_on_the_results": {"notes": ["It was stopped before it finished.", "The remaining notes are on the crystal's structure and ground state.", "The crystal's O₂ or O₃ groups have unpaired electrons, which r²SCAN spreads into a band. The superoxides of K, Rb and Cs are really insulators (Kováčik et al., 2012, arXiv:1206.1423), and this crystal may well be one too."]}, "run_times": {"this_calculation": ["r²SCAN finite-difference Γ-point phonons with their ground state, unfinished (88 atoms, 80 k-points, spin-polarised): 20 h on 16 vCPUs (AMD EPYC)."]}}